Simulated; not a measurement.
{"formula": "ZnSe", "space_group": "F-43m", "property": "a dopant's or impurity's charge states, levels and formation energy", "of": {"defect": "interstitial B"}, "series": ["Guests between the atoms in ZnSe (F-43m)", "B between the atoms in different crystals"], "results": {"r²SCAN": {"method": {"name": "r²SCAN supercell at one k-point, searched from several starting structures in PBEsol, corrected for its size, and set against HSE06's band edges, with the energies of the states that are stable or nearly so from a larger supercell of 128 atoms", "program": "VASP 6.6.1 for the supercells and the alignment of the band edges, and our DFT code for the host's permittivities, gap in HSE06 and competing phases, with our own scripts for the search, the relaxations and the size correction", "known_error": "As it's run here, against 10 measured levels of interstitials (all in Si or Ge), this method was 0.08 eV off on average, or 7% of the gap (18% at worst), where guessing mid-gap is 27% off. Any that it didn't find in the gap (2) count as at its edge. That passed our mark. The tests of the method as it's run here weren't blind: the calculation, and our rules for which values count, were refined after results on those cases had been seen, though nothing was fitted to them. Formation energies were checked only for 8 interstitial 3d metals in Si, and were 0.43 eV (16%) from measured ones on average, and mostly too low.", "formation_energies": "They are VASP's, all lowered by 0.03 eV, which is our DFT code's difference from it on single points at a charge of +1, each with its own elements. That is because VASP's PAW files here are lighter."}, "values": {"host_band_gap_in_HSE06_eV": 2.42, "stable_charges": [3, 1, 0, -1], "transition_levels": [{"charges": "+3/+1", "above_valence_band_eV": 0.82, "below_conduction_band_eV": 1.6}, {"charges": "+1/0", "above_valence_band_eV": 1.68, "below_conduction_band_eV": 0.74}, {"charges": "0/-1", "above_valence_band_eV": 2.2, "below_conduction_band_eV": 0.22}], "formation_energy_with_fermi_level_at_valence_band_top_eV": {"+3": 1.21, "+2": 2.6, "+1": 2.85, "0": 4.53, "-1": 6.73}, "formation_energy_with_fermi_level_in_mid_gap_eV": 4.06, "growth_for_these_energies": {"favours_the_defect": "most", "chemical_potentials_from_elements_at_0_K_eV": {"B": 0.0}, "in_equilibrium_with": ["elemental B"]}, "unpaired_electrons": {"+3": 0, "+1": 0, "0": 1, "-1": 0}, "capture_of_a_carrier": {"charge_before": 0, "captures": "hole", "zero_phonon_line_eV": 1.68, "relaxation_energy_eV": 0.81, "mean_phonon_energy_meV": null, "huang_rhys_factor": null, "classical_barrier_to_nonradiative_capture_eV": null, "emission_peak_if_radiative_eV": 0.87, "emission_width_at_300_K_eV": null}}, "bader_charges": {"method": "Bader's partition of r²SCAN's density in our DFT code, on VASP's structures and spins, in units of e. They are usually much smaller than formal charges.", "by_the_cell's_charge": {"+3": {"guest": 0.88, "nearest_neighbours": [{"element": "Se", "count": 3, "mean_charge": -0.75, "in_the_perfect_crystal": -0.84}]}, "+1": {"guest": 0.5, "nearest_neighbours": [{"element": "Zn", "count": 1, "mean_charge": 0.5, "in_the_perfect_crystal": 0.84}, {"element": "Se", "count": 3, "mean_charge": -0.75, "in_the_perfect_crystal": -0.84}]}, "0": {"guest": 0.24, "nearest_neighbours": [{"element": "Zn", "count": 2, "mean_charge": 0.72, "in_the_perfect_crystal": 0.84}, {"element": "Se", "count": 1, "mean_charge": -0.93, "in_the_perfect_crystal": -0.84}]}, "−1": {"guest": 0.09, "nearest_neighbours": [{"element": "Zn", "count": 2, "mean_charge": 0.6, "in_the_perfect_crystal": 0.84}, {"element": "Se", "count": 1, "mean_charge": -0.97, "in_the_perfect_crystal": -0.84}]}}}, "second_code": {"method": "Our DFT code repeated the stable states in r²SCAN as single points on VASP's structures and spins, with its own PAW files and its own energies of the elements. It then searched each for a lower electronic state, with the spin free and the atoms held. The structures, the band edges, any change in a larger supercell and any hydrogen-like estimate are taken from the first calculation, so those aren't checked.", "levels_above_valence_band": {"(+3/+1)": {"VASP_eV": 0.82, "dft_eV": 0.83, "difference_as_percent_of_the_gap": 0.3}, "(+1/0)": {"VASP_eV": 1.68, "dft_eV": 1.7, "difference_as_percent_of_the_gap": 0.8}, "(0/−1)": {"VASP_eV": 2.2, "dft_eV": 2.19, "difference_as_percent_of_the_gap": -0.7}}, "formation_energy_from_the_elements_in_mid_gap": {"VASP_eV": 4.08, "dft_eV": 4.06, "difference_as_percent": -0.6}, "search_by_charge": {"+3": "It found no state more than 0.05 eV lower.", "+1": "It found no state more than 0.05 eV lower.", "0": "It found no state more than 0.05 eV lower.", "−1": "It found no state more than 0.05 eV lower."}}, "g0w0": {"method": "Our DFT code ran G₀W₀ from r²SCAN, without spin–orbit coupling, on the host's own cell, with a k-mesh of 4×4×4, and on the defect's closed shells, with the supercell's 54 sites and one k-point. A closed shell's quasiparticle gives the level with the atoms held, and our own code corrects that for the cell's size, taking its charge as a point. VASP's energy of the relaxation that follows is added where an electron leaves, and subtracted where one arrives. A level that takes several electrons at once is the mean of its steps. These levels weren't converged in the cell's size or checked against measurements, and a d or f level can depend strongly on the functional from which G₀W₀ starts.", "host's_gap_eV": 2.77, "levels": {"(+3/+1)": {"r²SCAN's_level_as_percent_of_HSE06's_gap": 34, "G₀W₀'s_level_above_its_valence_band_eV": 1.02, "as_percent_of_its_gap": 37, "steps": [{"from_charge": 3, "to_charge": 2, "G₀W₀'s_level_with_the_atoms_held_eV": 1.95, "r²SCAN's_relaxation_energy_eV": 0.17, "change_in_a_larger_supercell_eV": 0.03}, {"from_charge": 1, "to_charge": 2, "G₀W₀'s_level_with_the_atoms_held_eV": -0.09, "r²SCAN's_relaxation_energy_eV": 0.34, "change_in_a_larger_supercell_eV": -0.01}]}, "(+1/0)": {"r²SCAN's_level_as_percent_of_HSE06's_gap": 69, "G₀W₀'s_level_above_its_valence_band_eV": 2.06, "as_percent_of_its_gap": 74, "steps": [{"from_charge": 1, "to_charge": 0, "G₀W₀'s_level_with_the_atoms_held_eV": 3.36, "r²SCAN's_relaxation_energy_eV": 1.28, "change_in_a_larger_supercell_eV": -0.02}]}, "(0/−1)": {"r²SCAN's_level_as_percent_of_HSE06's_gap": 91, "G₀W₀'s_level_above_its_valence_band_eV": 2.46, "as_percent_of_its_gap": 89, "steps": [{"from_charge": -1, "to_charge": 0, "G₀W₀'s_level_with_the_atoms_held_eV": 2.04, "r²SCAN's_relaxation_energy_eV": 0.47, "change_in_a_larger_supercell_eV": -0.04}]}}}}, "HSE06": {"method": {"name": "HSE06 supercell at one k-point, with the atoms relaxed from where r²SCAN left them after a search in PBEsol, and corrected for its size, with r²SCAN's changes of energy in a larger supercell of 128 atoms", "program": "Our DFT code, after the semilocal runs in VASP 6.6.1, with our own scripts for the search, the relaxations and the size correction", "known_error": "As it's run here, against 9 measured levels of interstitials (all in Si or Ge), this method was 0.13 eV off on average, or 12% of the gap (28% at worst), where guessing mid-gap is 26% off. Any that it didn't find in the gap (2) count as at its edge. That missed our pass mark, since it lacked over a fifth of the levels. It gave no value for 1 more. The tests of the method as it's run here weren't blind: the calculation, and our rules for which values count, were refined after results on those cases had been seen, though nothing was fitted to them."}, "values": {"host_band_gap_eV": 2.42, "stable_charges": [3, 1, 0, -1], "transition_levels": [{"charges": "+3/+1", "above_valence_band_eV": 0.84, "below_conduction_band_eV": 1.58}, {"charges": "+1/0", "above_valence_band_eV": 1.99, "below_conduction_band_eV": 0.43}, {"charges": "0/-1", "above_valence_band_eV": 2.21, "below_conduction_band_eV": 0.21}], "capture_of_a_carrier": {"charge_before": 0, "captures": "hole", "zero_phonon_line_eV": 1.99, "relaxation_energy_eV": 1.14, "mean_phonon_energy_meV": null, "huang_rhys_factor": null, "classical_barrier_to_nonradiative_capture_eV": null, "emission_peak_if_radiative_eV": 0.85, "emission_width_at_300_K_eV": null}}}, "DD-RSH-CAM": {"method": {"name": "DD-RSH-CAM supercell at one k-point, with the atoms relaxed from where r²SCAN left them after a search in PBEsol, and corrected for its size, with r²SCAN's changes of energy in a larger supercell of 128 atoms", "program": "Our DFT code, after the semilocal runs in VASP 6.6.1, with our own scripts for the search, the relaxations and the size correction", "known_error": "As it's run here, against 9 measured levels of interstitials (all in Si or Ge), this method was 0.23 eV off on average, or 20% of the gap (54% at worst), and mostly too high, where guessing mid-gap is 26% off. Any that it didn't find in the gap (2) count as at its edge. That missed our pass mark, since it lacked over a fifth of the levels. It gave no value for 1 more. The tests of the method as it's run here weren't blind: the calculation, and our rules for which values count, were refined after results on those cases had been seen, though nothing was fitted to them."}, "values": {"host_band_gap_eV": 3.08, "stable_charges": [3, 1, 0, -1], "transition_levels": [{"charges": "+3/+1", "above_valence_band_eV": 1.18, "below_conduction_band_eV": 1.9}, {"charges": "+1/0", "above_valence_band_eV": 2.37, "below_conduction_band_eV": 0.71}, {"charges": "0/-1", "above_valence_band_eV": 2.64, "below_conduction_band_eV": 0.45}], "capture_of_a_carrier": {"charge_before": 0, "captures": "hole", "zero_phonon_line_eV": 2.37, "relaxation_energy_eV": 1.15, "mean_phonon_energy_meV": null, "huang_rhys_factor": null, "classical_barrier_to_nonradiative_capture_eV": null, "emission_peak_if_radiative_eV": 1.22, "emission_width_at_300_K_eV": null}}}}, "agreement": "The functionals r²SCAN, HSE06 and DD-RSH-CAM agree that this defect can turn positive (a donor level) or negative (an acceptor level), and that it is stable at a charge of +3, +1, 0 and −1. A level counts here however deep it is, and needn't dope the crystal. Of the levels that can be compared, (+1/0) differs most: r²SCAN, HSE06 and DD-RSH-CAM put it 69%, 82% and 77% of the way up their gaps, and differ by 13% of the gap. These results aren't independent: the hybrids start from r²SCAN's structures and spins, or from each other's, and try no other charge, and r²SCAN takes HSE06's band edges.", "formation_energy_from_the_elements_in_mid_gap": {"about": "The guest comes from its element at 0 K, and any atom that it replaces returns to its own, so no compound limits their chemical potentials. The Fermi level is in the middle of HSE06's gap, and each method has its own lowest charge there. The elements have r²SCAN's structures and magnetic orders in each method, but for weak moments and moves worth under 0.05 eV, and any change that r²SCAN found in a larger supercell is added in each. Unless it's noted otherwise, the r²SCAN and rev-vdW-DF2 values are VASP's, shifted by our DFT code's difference from it on single points in r²SCAN. The HSE06 value comes from the same code and supercells as its levels, with no dispersion forces. The rev-vdW-DF2 value comes from single points in VASP on r²SCAN's structures and spins, at each charge within 0.5 eV of the lowest in r²SCAN. HSE06's and rev-vdW-DF2's formation energies haven't been checked against measurements.", "r²SCAN": {"program": "VASP, shifted towards our DFT code", "charge": 1, "energy_eV": 4.06}, "HSE06": {"program": "our DFT code", "charge": 1, "energy_eV": 4.06, "by_charge_with_fermi_level_at_valence_band_top_eV": {"+3": 1.17, "+1": 2.85, "0": 4.83, "−1": 7.04}}, "rev-vdW-DF2": {"program": "VASP, shifted towards our DFT code", "charge": 1, "energy_eV": 3.65}, "agreement": {"on_the_sign": "they agree", "spread_eV": 0.41, "spread_as_percent_of_the_mean_size": 10}}, "explaining_quantities": {"about": "These are for the first supercell, and the charges that came out stable, except those whose energy is only an estimate. Each functional relaxes from the last one's structure, and stops once it's predicted to gain under 8 meV more (16 in r²SCAN, after its first step), so distances may be a few hundredths of an Å off its own minimum, or still the last one's. One k-point can split bonds that should be equal, by as much as 6% for a soft centre in a narrow gap, and so a splitting of that size doesn't show a real distortion. A guest's move off its site may be false too. Orbitals are Kohn–Sham ones at the supercell's one k-point, which misses the band edges, and count from that functional's own valence-band top with no correction for the cell's charge, so they aren't transition levels. The nearest atoms needn't all be bonded.", "host_band_edges_on_r²SCAN's_structure_with_the_mean_potentials_aligned": {"r²SCAN": {"valence_band_top_eV": 0.0, "conduction_band_bottom_eV": 1.87}, "HSE06": {"valence_band_top_eV": -0.34, "conduction_band_bottom_eV": 2.08}}, "host_static_permittivity_in_r²SCAN_principal_values": [9.5, 9.5, 9.5], "r²SCAN": {"moments_and_shares": "within VASP's atomic spheres", "by_charge": {"+3": {"no_atom_moved_in_this_functional": true, "nearest_atoms_Å": {"Se": [1.97, 1.98, 1.99], "Zn": [2.81]}, "largest_move_of_a_host_atom_Å": 0.45, "the_cell's_moment_μB": 0, "highest_filled_orbital": {"eV": -0.19, "percent_on_the_guest": 0}, "lowest_empty_orbital": {"eV": 1.98, "percent_on_the_guest": 41}}, "+1": {"nearest_atoms_Å": {"Zn": [1.93], "Se": [2.08, 2.11, 2.12]}, "largest_move_of_a_host_atom_Å": 1.52, "the_cell's_moment_μB": 0, "highest_filled_orbital": {"eV": 0.22, "percent_on_the_guest": 11}, "lowest_empty_orbital": {"eV": 2.72, "percent_on_the_guest": 4}}, "0": {"nearest_atoms_Å": {"Se": [1.86], "Zn": [2.01, 2.1, 3.37]}, "largest_move_of_a_host_atom_Å": 1.17, "the_cell's_moment_μB": 1, "moment_on_the_guest_μB": 0.17, "highest_filled_orbital": {"eV": 1.08, "percent_on_the_guest": 21}, "lowest_empty_orbital": {"eV": 1.87, "percent_on_the_guest": 19}}, "-1": {"nearest_atoms_Å": {"Se": [1.93], "Zn": [2.0, 2.0, 3.18]}, "largest_move_of_a_host_atom_Å": 1.46, "the_cell's_moment_μB": 0, "highest_filled_orbital": {"eV": 1.59, "percent_on_the_guest": 18}, "lowest_empty_orbital": {"eV": 3.03, "percent_on_the_guest": 1}}}}, "HSE06": {"moments_and_shares": "Hirshfeld's and Voronoi's, in our DFT code", "by_charge": {"+3": {"nearest_atoms_Å": {"Se": [1.96, 1.97, 1.97], "Zn": [2.82]}, "largest_move_of_a_host_atom_Å": 0.42, "the_cell's_moment_μB": 0, "highest_filled_orbital": {"eV": -0.23, "percent_on_the_guest": 1}, "lowest_empty_orbital": {"eV": 2.57, "percent_on_the_guest": 37}}, "+1": {"nearest_atoms_Å": {"Zn": [1.93], "Se": [2.07, 2.1, 2.11]}, "largest_move_of_a_host_atom_Å": 1.53, "the_cell's_moment_μB": 0, "highest_filled_orbital": {"eV": 0.23, "percent_on_the_guest": 14}, "lowest_empty_orbital": {"eV": 3.34, "percent_on_the_guest": 4}}, "0": {"nearest_atoms_Å": {"Se": [1.86], "Zn": [2.02, 2.11, 3.37]}, "largest_move_of_a_host_atom_Å": 1.17, "the_cell's_moment_μB": 1, "moment_on_the_guest_μB": 0.23, "highest_filled_orbital": {"eV": 1.12, "percent_on_the_guest": 24}, "lowest_empty_orbital": {"eV": 2.49, "percent_on_the_guest": 23}}, "-1": {"nearest_atoms_Å": {"Se": [1.93], "Zn": [2.0, 2.01, 3.18]}, "largest_move_of_a_host_atom_Å": 1.46, "the_cell's_moment_μB": 0, "highest_filled_orbital": {"eV": 1.66, "percent_on_the_guest": 22}, "lowest_empty_orbital": {"eV": 3.64, "percent_on_the_guest": 1}}}}, "DD-RSH-CAM": {"moments_and_shares": "Hirshfeld's and Voronoi's, in our DFT code", "by_charge": {"+3": {"nearest_atoms_Å": {"Se": [1.96, 1.97, 1.97], "Zn": [2.83]}, "largest_move_of_a_host_atom_Å": 0.39, "the_cell's_moment_μB": 0, "highest_filled_orbital": {"eV": -0.25, "percent_on_the_guest": 1}, "lowest_empty_orbital": {"eV": 3.0, "percent_on_the_guest": 37}}, "+1": {"nearest_atoms_Å": {"Zn": [1.95], "Se": [2.06, 2.08, 2.09]}, "largest_move_of_a_host_atom_Å": 1.55, "the_cell's_moment_μB": 0, "highest_filled_orbital": {"eV": 0.39, "percent_on_the_guest": 16}, "lowest_empty_orbital": {"eV": 3.94, "percent_on_the_guest": 5}}, "0": {"nearest_atoms_Å": {"Se": [1.85], "Zn": [2.05, 2.15, 3.36]}, "largest_move_of_a_host_atom_Å": 1.18, "the_cell's_moment_μB": 1, "moment_on_the_guest_μB": 0.26, "highest_filled_orbital": {"eV": 1.33, "percent_on_the_guest": 26}, "lowest_empty_orbital": {"eV": 3.15, "percent_on_the_guest": 24}}, "-1": {"nearest_atoms_Å": {"Se": [1.93], "Zn": [2.03, 2.04, 3.17]}, "largest_move_of_a_host_atom_Å": 1.48, "the_cell's_moment_μB": 0, "highest_filled_orbital": {"eV": 1.91, "percent_on_the_guest": 24}, "lowest_empty_orbital": {"eV": 4.29, "percent_on_the_guest": 1}}}}}, "structure": {"host": {"relaxed_in": "r²SCAN", "relaxed_by": "our DFT code", "cell": {"a": 5.667}, "sites": [["Zn", "4a", 0, 0, 0], ["Se", "4c", 0.25, 0.25, 0.25]], "starting_structure": "a measured one from the Crystallography Open Database"}, "defect_in_r²SCAN": {"supercell_vectors_Å": [[-8.5, 0.0, 8.5], [0.0, 8.5, 8.5], [-8.5, 8.5, 0.0]], "the_16_nearest_atoms_from_the_guest_by_charge_Å": {"+3": [["Se", 0.86, 1.55, -0.86], ["Se", -1.57, -0.86, -0.84], ["Se", 0.84, -0.86, 1.58], ["Zn", 2.76, 0.38, 0.38], ["Zn", -0.38, 0.38, -2.76], ["Zn", -0.4, -2.76, 0.39], ["Se", -1.9, 1.9, 1.89], ["Zn", -0.51, 0.52, 3.31], ["Zn", -3.32, 0.51, 0.5], ["Zn", -0.52, 3.33, 0.51], ["Se", 1.07, -3.92, -1.07], ["Se", 3.92, -1.09, -1.08], ["Se", 1.08, -1.09, -3.93], ["Zn", 2.45, -2.46, -2.46], ["Se", 3.91, 1.84, 1.85], ["Se", -1.85, 1.84, -3.91]], "+1": [["Zn", -1.07, -1.18, 1.08], ["Se", 1.14, -1.3, -1.16], ["Se", 1.07, 1.16, 1.4], ["Se", -1.43, 1.15, -1.07], ["Zn", 2.52, 2.64, 0.12], ["Zn", 2.57, 0.01, -2.6], ["Zn", -0.16, 2.63, -2.54], ["Zn", 2.53, -2.91, 0.26], ["Zn", -0.29, -2.9, -2.56], ["Zn", 2.5, -0.18, 3.01], ["Zn", -3.05, -0.19, -2.53], ["Zn", -0.32, 2.63, 3.01], ["Zn", -3.04, 2.62, 0.3], ["Se", -2.45, -2.25, 2.41], ["Se", 4.06, 1.32, -1.21], ["Se", 1.18, 1.33, -4.09]], "0": [["Se", 0.39, 1.78, 0.39], ["Zn", -1.31, -0.78, -1.31], ["Zn", 1.36, -0.86, 1.35], ["Zn", -1.61, 2.45, 1.67], ["Zn", 1.68, 2.45, -1.61], ["Se", -2.83, -2.12, 0.06], ["Se", 0.06, -2.12, -2.83], ["Se", -0.02, -2.15, 2.89], ["Se", 2.89, -2.15, -0.03], ["Se", -2.75, 0.67, -2.76], ["Se", 2.81, 0.65, 2.8], ["Se", -2.81, 0.72, 2.86], ["Se", 2.86, 0.72, -2.82], ["Zn", -1.43, -3.55, 1.45], ["Zn", 1.46, -3.55, -1.44], ["Zn", -4.24, -0.69, 1.42]], "-1": [["Se", 0.41, 1.84, 0.41], ["Zn", -1.34, -0.64, -1.33], ["Zn", 1.21, -1.05, 1.2], ["Zn", -1.66, 2.24, 1.53], ["Zn", 1.54, 2.24, -1.66], ["Se", -0.04, -2.21, -2.83], ["Se", -2.83, -2.21, -0.04], ["Se", -0.08, -2.36, 2.84], ["Se", 2.84, -2.37, -0.08], ["Se", 2.7, 0.46, 2.71], ["Se", -2.87, 0.54, 2.78], ["Se", 2.78, 0.54, -2.87], ["Se", -2.89, 0.54, -2.89], ["Zn", -1.51, -3.69, 1.37], ["Zn", 1.37, -3.69, -1.51], ["Se", -0.09, 3.4, -2.98]]}}}, "notes": {"on all the methods": ["Charges from +3 to −1 were calculated, in a supercell of 54 atoms whose images lie 12.0 Å apart. There, at one mean-value k-point, away from Γ, VASP relaxed 92 defect structures with PBEsol, and then, with r²SCAN, the best at each charge that the defect held. A relaxation stops, often at its first step in the second functional, once it is predicted to gain under 4 meV more in the first or 8 meV in the second (16 after its first step), and that gain is counted. One that runs out of steps may have up to 50 meV left. The size correction (after Kumagai and Oba) uses a static permittivity of 9.5. Of the structures in PBEsol, 48 began from random places, at charges of +3, +1, 0 and −1, and three of these came to no usable end. Where PBEsol left other forms near the best there, the lowest few were relaxed in r²SCAN too. Last, eight in PBEsol began from the best structure of a nearby charge. That stage found no clearly lower state that is counted. Since the first supercell's size can decide between close structures, five more of them, at charges of +1, 0 and −1, were relaxed in r²SCAN in a larger one too. No clearly lower state came of that.", "Only its likeliest places and some random ones were calculated, so a lower one may have been missed.", "A guest that takes a host atom's site, and leaves that atom between the others, can count as this defect too, but the search often misses such forms. The values aren't compared with those of the two as separate defects, which may cost less.", "At a charge of +1 it has in effect taken one Zn's site in the first supercell, so the atom without a site is the host's.", "Only the nearest neighbours are listed, so longer bonds may be left out.", "Every value leaves out spin–orbit coupling, which in r²SCAN narrows the host's gap by 0.12 eV (7%).", "The host was relaxed with its symmetry kept. On a coarser k-mesh that both codes took, VASP's gap with the supercell's PAW files differs from our DFT code's in HSE06 by −0.020 eV (−0.8%), and in DD-RSH-CAM by −0.033 eV (−1.1%).", "DD-RSH-CAM's share of exact exchange comes from the electronic permittivity in r²SCAN, and wasn't made self-consistent. Fitted to the screening in the random-phase approximation on r²SCAN's bands, its inverse range is 1.23 Å⁻¹.", "The search can still miss a lower structure. In 91 settled defects of a random sample, twelve further random starting structures at each charge that they held lowered the least energy at some Fermi level by over 0.1 eV in 11, in r²SCAN's first supercell. The median of those falls was 0.4 eV (17% of the gap), and the largest 1.9 eV. Counting unstable charges too, 27 of 424 states fell by over 0.1 eV. This record's values include no such further random structures.", "To scale any error here, 0.1 eV is 4.1% of this crystal's gap in HSE06. The tests and other runs of ours that the methods' notes cite mostly used earlier builds of the programs."], "on r²SCAN": ["Aligned by the mean electrostatic potential, HSE06's valence-band top lies 0.34 eV below r²SCAN's, and its conduction-band bottom 0.21 eV above r²SCAN's, whose gap is 1.87 eV with the supercell's settings. Unless it is said below, a deep level stays put while those edges move, so its depth changes by that edge's shift.", "With r²SCAN, VASP also relaxed the states that are stable or nearly so in a larger supercell, of 128 atoms whose images lie 16.0 Å apart, and corrected them likewise. That changed their energies by −0.09 eV at +3, −0.06 eV at +2, −0.07 eV at +1, −0.09 eV at 0 and −0.13 eV at −1. The results include those changes, while the structures and the relaxation that follows a capture are the first cell's. Any other charge takes the change of the nearest one that was repeated. Counting from the valence-band top, the first cell alone gave (+3/+1) at 0.81 eV; (+1/0) at 1.70 eV; (0/−1) at 2.25 eV.", "The level (+3/+1) takes more than one electron at once (negative U), and there the charge +2 lies 0.57 eV higher.", "At a charge of +3, it has 3 Se at 1.98 Å. At a charge of +1, it has 1 Zn at 1.93 Å and 3 Se at 2.08 to 2.12 Å, and one Zn atom has moved 1.5 Å away from it. At a charge of 0, with one unpaired electron and 69% of the atoms' spin on one Se, one B and one Zn, it has 1 Se at 1.86 Å and 2 Zn at 2.01 to 2.10 Å, and one Se atom has moved 1.2 Å away from it. At a charge of −1, it has 1 Se at 1.93 Å and 2 Zn at 2.00 Å, and one Se atom has moved 1.5 Å away from it.", "At a charge of 0 the defect can capture a hole from the valence-band top, which frees 1.68 eV. The atoms then rearrange, by 17.9 amu^½ Å in mass-weighted distance, and give 0.81 eV to phonons, so the emission peaks at 0.87 eV. Of that relaxation, 0.10 eV is the correction for the cell's size, mostly for the ions' polarisation beyond it. The motion and its forces are only those within the cell. An atom moves by 1.5 Å or more, even to the nearest copy of the final structure. Any error in HSE06's gap passes into these energies. So this capture's relaxation probably includes a step from one well to another, which one pair of parabolas doesn't describe, and no phonon energy, Huang–Rhys factor, barrier or width is given. In our tests of an earlier version of this method in GaN, emission peaks were 0.15 to 0.9 eV too low, or 4 to 26% of its gap.", "The size correction reaches 1.5 eV in the first supercell, so the energy at a charge of +3 is less sure. HSE06 often makes so wide a gap too narrow, by a few tenths of an eV or, in the widest, by over 2 eV, so levels may lie further from one edge or both than is given, and one just inside the true gap may be missed. The edges' error also passes into the formation energies of charged states, and of those with a shallow or localised carrier.", "The chemical potentials rest on energies at 0 K in r²SCAN, by our DFT code, of the elements, the host and any competing phases, each relaxed within its symmetry and searched for lower magnetic states in small cells. Those phases were picked from lists of known and predicted crystals by earlier calculations and learned potentials' estimates, so one may have been missed. Unmeasured cells that seem to be only the host with a little of the guest weren't counted."], "on HSE06": ["Our DFT code then relaxed the perfect cell and five of the defect's structures in HSE06, on the same lattice. The perfect cell's atoms hardly moved. The valence-band top is the perfect cell's highest level, moved by HSE06's step from its k-point to the true top, and the gap of 2.4 eV is HSE06's by our DFT code.", "At each structure's end our DFT code searched for a lower electronic state, with the net spin free. The atoms were held in that search, so it can miss a state that is lower only once they have moved. For the states that count it found none more than 0.03 eV lower.", "With r²SCAN, VASP also relaxed the states that are stable or nearly so in a larger supercell, of 128 atoms whose images lie 16.0 Å apart, and corrected them likewise. That changed their energies by −0.09 eV at +3, −0.06 eV at +2, −0.07 eV at +1, −0.09 eV at 0 and −0.13 eV at −1. HSE06 wasn't run in that cell, and its energies at those charges are given the same changes. Any other charge takes the change of the nearest one that was repeated.", "As the Fermi level rises through the gap, the defect's charge goes from +3 to +1, then 0, then −1. (+3/+1) lies 0.84 eV above the valence-band top and 1.58 eV below the conduction-band bottom. It takes more than one electron at once (negative U), and there the charge +2 lies 0.65 eV higher. (+1/0) lies 1.99 eV above the valence-band top and 0.43 eV below the conduction-band bottom. (0/−1) lies 2.21 eV above the valence-band top and 0.21 eV below the conduction-band bottom.", "Counting from the valence-band top, the study from r²SCAN's energies, in the same gap, has (+3/+1) at 0.82 eV; (+1/0) at 1.68 eV; (0/−1) at 2.20 eV.", "At a charge of +3, it has 3 Se at 1.97 Å. At a charge of +1, it has 1 Zn at 1.93 Å and 3 Se at 2.07 to 2.11 Å, and one Zn atom has moved 1.5 Å away from it. At a charge of 0, with one unpaired electron and 66% of the atoms' spin on one Se, one B and one Zn, it has 1 Se at 1.86 Å and 2 Zn at 2.02 to 2.11 Å, and one Se atom has moved 1.2 Å away from it. At a charge of −1, it has 1 Se at 1.93 Å and 2 Zn at 2.01 Å, and one Se atom has moved 1.5 Å away from it.", "The defect's own relaxation in HSE06 gained 0.01 eV at +3, 0.02 eV at +2, 0.01 eV at +1, 0.01 eV at 0 and 0.01 eV at −1.", "At a charge of 0 the defect can capture a hole from the valence-band top, which frees 1.99 eV. The atoms then rearrange, by 18.0 amu^½ Å in mass-weighted distance, and give 1.14 eV to phonons, so the emission peaks at 0.85 eV. Of that relaxation, 0.10 eV is the correction for the cell's size, mostly for the ions' polarisation beyond it. The motion and its forces are only those within the cell. An atom moves by 1.5 Å or more, even to the nearest copy of the final structure. Any error in HSE06's gap passes into these energies. So this capture's relaxation probably includes a step from one well to another, which one pair of parabolas doesn't describe, and no phonon energy, Huang–Rhys factor, barrier or width is given. This hybrid's light, as it's calculated here, wasn't checked against measurement.", "The charge 0 is stable by only 0.11 eV, which is within this method's error, so it may not be stable at all. HSE06 often makes so wide a gap too narrow, by a few tenths of an eV or, in the widest, by over 2 eV, so levels may lie further from one edge or both than is given, and one just inside the true gap may be missed."], "on DD-RSH-CAM": ["Our DFT code then relaxed the perfect cell and five of the defect's structures in DD-RSH-CAM, on the same lattice. The perfect cell's atoms hardly moved. The valence-band top is the perfect cell's highest level, moved by DD-RSH-CAM's step from its k-point to the true top, and the gap of 3.1 eV is DD-RSH-CAM's by our DFT code. DD-RSH-CAM's share of exact exchange falls from 100% at short range to 16% at long range, which is the inverse of the crystal's electronic permittivity, and is half way between at 0.4 Å.", "At each structure's end our DFT code searched for a lower electronic state, with the net spin free. The atoms were held in that search, so it can miss a state that is lower only once they have moved. For the states that count it found none more than 0.03 eV lower.", "With r²SCAN, VASP also relaxed the states that are stable or nearly so in a larger supercell, of 128 atoms whose images lie 16.0 Å apart, and corrected them likewise. That changed their energies by −0.09 eV at +3, −0.06 eV at +2, −0.07 eV at +1, −0.09 eV at 0 and −0.13 eV at −1. DD-RSH-CAM wasn't run in that cell, and its energies at those charges are given the same changes. Any other charge takes the change of the nearest one that was repeated.", "As the Fermi level rises through the gap, the defect's charge goes from +3 to +1, then 0, then −1. (+3/+1) lies 1.18 eV above the valence-band top and 1.90 eV below the conduction-band bottom. It takes more than one electron at once (negative U), and there the charge +2 lies 0.63 eV higher. (+1/0) lies 2.37 eV above the valence-band top and 0.71 eV below the conduction-band bottom. (0/−1) lies 2.64 eV above the valence-band top and 0.45 eV below the conduction-band bottom.", "Counting from the valence-band top, the study from r²SCAN's energies, in HSE06's gap of 2.4 eV, has (+3/+1) at 0.82 eV; (+1/0) at 1.68 eV; (0/−1) at 2.20 eV. That puts (+3/+1) 1.60 eV, (+1/0) 0.74 eV and (0/−1) 0.22 eV below HSE06's conduction-band bottom.", "At a charge of +3, it has 3 Se at 1.97 Å. At a charge of +1, it has 1 Zn at 1.95 Å and 3 Se at 2.06 to 2.09 Å, and one Zn atom has moved 1.5 Å away from it. At a charge of 0, with one unpaired electron and 68% of the atoms' spin on one Se, one B and one Zn, it has 1 Se at 1.85 Å and 2 Zn at 2.05 to 2.15 Å, and one Se atom has moved 1.2 Å away from it. At a charge of −1, it has 1 Se at 1.93 Å and 2 Zn at 2.03 Å, and one Se atom has moved 1.5 Å away from it.", "The defect's own relaxation in DD-RSH-CAM gained 0.03 eV at +3, 0.05 eV at +2, 0.04 eV at +1, 0.03 eV at 0 and 0.03 eV at −1.", "At a charge of 0 the defect can capture a hole from the valence-band top, which frees 2.37 eV. The atoms then rearrange, by 18.7 amu^½ Å in mass-weighted distance, and give 1.15 eV to phonons, so the emission peaks at 1.22 eV. Of that relaxation, 0.10 eV is the correction for the cell's size, mostly for the ions' polarisation beyond it. The motion and its forces are only those within the cell. An atom moves by 1.5 Å or more, even to the nearest copy of the final structure. Any error in DD-RSH-CAM's gap passes into these energies. So this capture's relaxation probably includes a step from one well to another, which one pair of parabolas doesn't describe, and no phonon energy, Huang–Rhys factor, barrier or width is given. This hybrid's light, as it's calculated here, wasn't checked against measurement."]}, "run_times": ["HSE06 single point, with a search for lower states, in our DFT code, 2 runs (54 to 55 atoms): 135 to 160 s each on 8 vCPUs (AMD EPYC, Intel Xeon).", "HSE06 relaxation, with a search for lower states, in our DFT code, 7 runs (54 to 55 atoms): 73 to 1,604 s each on 8 vCPUs (AMD EPYC, Intel Xeon).", "HSE06 band edges of the host in our DFT code (2 atoms): 4 s on 16 vCPUs (AMD EPYC).", "DD-RSH-CAM single point, with a search for lower states, in our DFT code, 2 runs (54 to 55 atoms): 176 to 215 s each on 8 vCPUs (AMD EPYC, Intel Xeon).", "DD-RSH-CAM relaxation, with a search for lower states, in our DFT code, 7 runs (54 to 55 atoms): 180 to 808 s each on 8 vCPUs (AMD EPYC, Intel Xeon).", "DD-RSH-CAM band edges of the host in our DFT code (2 atoms): 8 s on 16 vCPUs (AMD EPYC).", "HSE06 single point of a reference in our DFT code (12 atoms): 18 s on 8 vCPUs (AMD EPYC).", "r²SCAN single point, with a search for lower states, in our DFT code, 5 runs (54 to 55 atoms): 38 to 201 s each on 8 vCPUs (AMD EPYC, Intel Xeon).", "r²SCAN single point of a reference in our DFT code (12 atoms): 4 s on 8 vCPUs (AMD EPYC).", "G₀W₀ of the host in our DFT code (2 atoms): 6 s on 16 vCPUs (AMD EPYC).", "G₀W₀ of a doped supercell in our DFT code, 3 runs (55 atoms): 76 to 322 s each on 16 vCPUs (Intel Xeon)."]}